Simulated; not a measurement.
{"formula": "AuScSnTe3", "space_group": "P2_1/m", "property": "band gap under pressure", "method": {"name": "r²SCAN+rVV10, from cells of slightly less and more volume with the shape and atoms relaxed, at 0 K", "program": "dft", "known_error": "In our tests of r²SCAN on nine mostly stiff crystals without moments, the gap's dE/d ln V was on average 1.0 eV from the measured one and its dE/dP 7 meV per GPa, though a soft crystal's error per GPa can be many times that."}, "notes": ["The slopes leave out spin–orbit coupling, which can change them.", "The remaining notes are on the crystal's structure and ground state.", "Without spin–orbit coupling, a narrow gap in r²SCAN+rVV10 of a compound of Sb, Te, Hg or Tl can be too wide as well as too narrow."], "caution": "Some of these results are doubtful; see the notes after them.", "structure": {"cell": {"a": 8.104, "b": 4.185, "c": 10.332, "beta": 107.69}, "sites": [["Au", "2e", 0.1063, 0.25, 0.0992], ["Sc", "2e", 0.7151, 0.25, 0.6807], ["Sn", "2e", 0.3014, 0.25, 0.7866], ["Te", "2e", 0.0484, 0.25, 0.343], ["Te", "2e", 0.5667, 0.25, 0.3783], ["Te", "2e", 0.7021, 0.25, 0.9649]], "relaxed_in": "r²SCAN+rVV10", "starting_structure": "a calculated one from the Alexandria database"}, "values": {"gap_slope_with_pressure_meV_per_GPa": null, "gap_slope_with_log_volume_eV": null, "least_direct_gap_slope_with_log_volume_eV": null, "hydrostatic_bulk_modulus_GPa": 32.8}, "ground_state": {"method": "r²SCAN+rVV10", "program": "dft", "energy_above_hull_meV_per_atom": 72, "band_gap_eV": 0.35, "band_gap_with_spin_orbit_eV": 0.27, "magnetic_order": "none"}, "notes_on_the_results": {"notes": ["With 1% less and more volume (steps of 0.01 in ln V), and the shape and atoms relaxed, the pressure changes by +0.36 and −0.30 GPa, which is a bulk modulus of 32.8 GPa. Each 1% of volume changes a by 0.33%, b by 0.29% and c by 0.42%, and the angles too.", "The r²SCAN+rVV10 gap changes by −6 meV when squeezed and by +16 meV when stretched. Those make no single slope. The squeezed side alone gives a dE/d ln V of 0.57 eV and the stretched side 1.60, and neither counts as a result.", "The least direct gap changes by +8 meV when squeezed and by +2 meV when stretched. Those make no single slope. The squeezed side alone gives a dE/d ln V of −0.77 eV and the stretched side 0.24, and neither counts as a result."]}, "run_times": {"this_property": ["r²SCAN+rVV10 relaxation in a fixed cell, 9 runs (12 atoms, 120 k-points): from 12 s (1 step) to 38 s (6 steps) on 16 vCPUs, summing to 3.7 min.", "r²SCAN+rVV10 single point with band energies, 3 runs (12 atoms, 60 k-points, bands at 59 k-points): 11 to 13 s each on 16 vCPUs, summing to 36 s.", "Together these used 69 vCPU-minutes."]}}